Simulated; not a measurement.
{"material": "amorphous Ge₁₈Ga₁₆Te₆₆", "nominal_atomic_percent": {"Ga": 16.0, "Ge": 18.0, "Te": 66.0}, "how_its_cells_were_made": "A learned potential (a NEP) cooled 6 melts of about 100 atoms (starting temperature 1200 K) at 0.7 K/ps, under 0.3 GPa, and another, PET-MAD, annealed them. VASP, in r²SCAN+rVV10 without spin, then relaxed each glass's atoms and volume at 0 K. The melts were cooled under a load, which was chosen to bring six trial glasses near their measured densities. So fast a quench leaves more disorder than a real glass has, and the composition may really crystallise or unmix.", "cell": "Number 1 of 6. One cell's values scatter about the glass's.", "atoms_in_the_cell": {"Ga": 16, "Ge": 18, "Te": 66}, "structure": {"method": "A learned potential's quench, last relaxed in r²SCAN+rVV10 by our DFT code.", "cubic_cell_side_angstrom": 15.045, "positions_angstrom": {"Ga": [[6.38, 1.79, 13.62], [9.81, 2.77, 11.91], [12.99, 11.01, 7.01], [0.51, 11.99, 9.72], [8.58, 10.93, 1.86], [9.71, 6.42, 5.88], [0.34, 12.41, 13.37], [14.91, 8.27, 3.82], [6.43, 8.12, 11.23], [4.34, 7.72, 13.83], [14.61, 13.82, 2.01], [8.19, 0.53, 8.77], [3.11, 10.02, 11.06], [2.44, 6.34, 2.14], [11.05, 9.71, 4.42], [4.37, 0.33, 7.77]], "Ge": [[3.68, 7.34, 5.38], [2.71, 5.31, 6.57], [11.71, 10.67, 10.96], [0.98, 2.45, 6.86], [6.28, 6.17, 7.86], [13.02, 4.04, 6.08], [9.84, 12.28, 7.37], [5.16, 14.45, 4.43], [7.28, 5.39, 14.54], [13.96, 4.4, 12.24], [1.71, 14.59, 5.06], [2.79, 3.64, 13.06], [6.39, 13.63, 0.65], [2.08, 8.75, 1.74], [11.15, 5.84, 1.58], [8.51, 3.64, 2.46], [7.47, 13.83, 5.14], [14.64, 2.03, 14.9]], "Te": [[12.68, 0.69, 13.79], [3.48, 9.99, 14.91], [2.09, 1.39, 14.32], [14.15, 4.61, 14.81], [6.37, 9.9, 2.78], [5.42, 1.96, 5.87], [10.88, 9.64, 1.84], [12.14, 13.74, 1.03], [5.94, 14.84, 9.74], [11.74, 1.21, 2.79], [12.71, 6.45, 11.31], [14.64, 9.5, 1.53], [1.52, 13.39, 0.4], [8.25, 1.1, 6.12], [11.63, 13.15, 11.76], [11.1, 4.85, 4.2], [6.96, 8.06, 13.84], [0.25, 5.69, 3.39], [0.1, 12.6, 4.2], [3.57, 5.44, 14.96], [1.25, 4.44, 11.09], [2.3, 9.43, 4.42], [1.14, 13.81, 11.41], [3.86, 7.48, 11.25], [14.49, 1.55, 2.47], [14.14, 13.08, 7.92], [6.14, 2.86, 1.05], [0.25, 4.99, 7.58], [11.48, 12.28, 5.25], [9.09, 13.27, 3.21], [10.23, 9.14, 12.54], [4.95, 11.64, 11.92], [11.28, 3.6, 8.12], [2.13, 1.23, 8.79], [14.21, 9.85, 10.61], [4.71, 5.99, 3.44], [7.9, 6.55, 9.84], [7.58, 4.93, 6.0], [12.51, 2.31, 11.4], [2.25, 10.37, 8.67], [7.47, 0.54, 2.09], [12.42, 7.91, 13.65], [5.24, 8.46, 7.11], [8.9, 8.83, 5.5], [2.71, 3.16, 4.96], [8.69, 0.74, 13.02], [8.13, 12.08, 14.61], [10.51, 14.3, 8.88], [6.93, 10.51, 10.4], [11.14, 6.31, 8.08], [10.81, 10.07, 8.52], [13.82, 1.46, 5.91], [8.41, 6.28, 1.85], [3.27, 0.21, 2.81], [8.65, 3.03, 9.56], [7.28, 12.03, 6.99], [9.76, 4.99, 13.38], [4.27, 4.63, 8.54], [13.18, 8.62, 5.74], [4.92, 12.29, 2.5], [3.77, 13.17, 6.33], [10.53, 3.26, 0.61], [4.87, 14.68, 13.9], [12.86, 11.8, 13.97], [1.15, 9.82, 12.96], [5.16, 3.42, 11.94]]}}, "density": {"method": "The volume that VASP's r²SCAN+rVV10 gave after the learned potential's quench.", "known_error": "It was about 4% under the measured density in 32 chalcogenide glasses and films.", "g_per_cm3": 5.29}, "thermal_conductivity": {"method": "Calculated by the harmonic theory of Allen and Feldman, in r²SCAN+rVV10 without spin, by our plane-wave PAW DFT code. That relaxed the cell's atoms again at its volume, to 0.003 eV/Å, and found its force constants by perturbation theory, at 420 eV and Γ. They were interpolated to 4×4×4 wavevectors. The long-ranged forces of the Born charges are left out in this cell, where the filled and empty levels at that k-point, which may be a defect's, lie within 0.5 eV, and the levels there are smeared by 0.05 eV. A mode's diffusivity sums its couplings to the others by the heat flux, and we gave that sum's delta function a Gaussian's standard deviation of 0.31 meV, which is four spacings of the lower half of the modes. The modes have Bose–Einstein statistics, and the structure is frozen at every temperature. Anharmonicity, the long free paths of sound waves, any electrons' heat and a film's interfaces are left out.", "known_error": "It usually reads low, and it failed its check on changes. For about 35 chalcogenide glasses and films at room temperature, it gave a median of about 0.75 of the measured value, and 0.6 to 1.15 for eight in ten. Most bulk selenides read about 0.7, as did Ge₂Sb₂Te₅, the best-measured film, while one laboratory's films and two Te-rich glasses mostly read high. It followed the changes among bulk Ge–Ga–Se glasses, but among like tellurides it did worse than assuming none. Other temperatures are unchecked, and many such glasses soften or crystallise below 600 K.", "at_300_k_w_per_m_k": 0.124, "along_x_y_and_z_at_300_k_w_per_m_k": [0.134, 0.112, 0.125], "by_temperature_w_per_m_k": {"100 K": 0.116, "150 K": 0.12, "200 K": 0.122, "250 K": 0.123, "300 K": 0.124, "400 K": 0.124, "500 K": 0.124, "600 K": 0.125}}, "run_times": ["r²SCAN+rVV10 relaxation, perturbation theory and Allen–Feldman sums in our DFT code (100 atoms): 4,115 s on 16 vCPUs (AMD EPYC)."]}